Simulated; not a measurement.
{"formula": "Li", "space_group": "Im-3m", "property": "the elastic constants, and the bulk, shear and Young's moduli", "method": {"name": "small strains, starting from the crystal as relaxed in vdW-DF-cx", "program": "VASP 6.6.1", "run_in": "vdW-DF-cx", "as_run": ["VASP strained the relaxed crystal, in vdW-DF-cx."], "in_general": "The cell is strained slightly along each independent direction, its atoms are relaxed, and the elastic constants are read from the stresses, in the ground state's own method and magnetic order. The moduli are Hill's means for a dense polycrystal at 0 K. They say how a perfect crystal gives at first, and nothing of when it yields or breaks. Our DFT code, VASP or ABINIT gives the forces and stresses, and our own scripts fit the constants to them. Outside our DFT code they also relax the atoms, and they correct VASP's stress for its cutoff."}, "notes": ["VASP strained the relaxed crystal, in vdW-DF-cx."], "caution": "Some of these results are doubtful; see the notes after them.", "values": {"bulk_modulus_in_GPa": 13, "shear_modulus_in_GPa": 4.5, "Young's_modulus_in_GPa": 12}, "structure": {"cell": {"a": 3.482}, "sites": [["Li", "2a", 0, 0, 0]], "relaxed_in": "vdW-DF-cx", "starting_structure": "a measured one from the Crystallography Open Database"}, "notes_on_the_results": {"notes": ["Elastic constants in GPa (atoms relaxed under strains of about 2%): C₁₁ = 14.0, C₁₂ = 12.3, C₄₄ = 11.0.", "A polycrystal, by Hill's mean: bulk modulus 12.9 GPa, shear modulus 4.5 GPa, Young's modulus 12.0 GPa, Poisson's ratio 0.34. The crystal is so anisotropic that the mean is only a rough guide, since Reuss's and Voigt's bounds put the shear modulus between 2.0 and 7.0 GPa."]}, "run_times": {"this_calculation": ["The learned potential PET-OMat, finite-difference Hessian to precondition DFT's relaxation, 2 runs (1 atom): 1 s each on 4 vCPUs (AMD EPYC).", "VASP, vdW-DF-cx relaxation in a fixed cell for the elastic constants, 2 runs (1 atom, 27×27×27 k-mesh, 1 step): 83 to 99 s each on 4 vCPUs (Intel Xeon).", "Together these used 12 vCPU-minutes."]}}